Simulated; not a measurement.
{"formula": "AgF", "space_group": "Pm-3m", "property": "surface energy and work function", "of": {"face": "(1 0 0)", "termination": "half a plane of F, with Ag at 1.49 Å beneath it as cut"}, "method": {"name": "r²SCAN on a slab", "program": "dft", "known_error": "In our r²SCAN tests, work functions were 0.2 eV too low on average and up to 0.7 (37 faces of 16 crystals), and five elements' mean surface energies within 21% of measurement; compounds' are untested."}, "notes": ["The surface stress is rough: in our test on one face of a metal, it went from 0.8 to 1.9 N/m with the mesh and the thickness.", "The cut leaves half of one plane on each side, and a face that ends in a whole plane can have very different values.", "The cut breaks 45.2 Ag–F (2.58 Å) and 11.3 Ag–Ag (2.98 Å) bonds per nm², for the two new faces together.", "The slab is bare and stoichiometric. A learned potential (PET-OMat) chose its cut and starting positions, from which r²SCAN relaxed it. A reconstruction may have been missed, and no other thickness was tried.", "The remaining notes are on the crystal's structure and ground state.", "r²SCAN puts Cu's and Ag's filled d levels too high, so such a compound's gap is typically 1 to 2 eV too narrow, and can close."], "caution": "Some of these results are doubtful; see the notes after them.", "structure": {"cell": {"a": 2.976}, "sites": [["Ag", "1a", 0, 0, 0], ["F", "1b", 0.5, 0.5, 0.5]], "relaxed_in": "r²SCAN", "starting_structure": "a calculated one from the Materials Cloud three-dimensional crystals database, as copied in the data set Massive Atomic Diversity", "slab": {"atoms": 20, "thickness_A": 14.9, "surface_cell": {"a": 4.21, "b": 4.21, "gamma": 90.0}}}, "values": {"surface_energy_J_per_m2": 0.5, "work_function_eV": null, "tensile_surface_stress_averaged_over_directions_N_per_m": -0.1, "outer_atoms_move_out_from_slab_middle_A": {"F": -0.36}}, "ground_state": {"method": "r²SCAN", "program": "dft", "energy_above_hull_meV_per_atom": 14, "magnetic_order": "none"}, "notes_on_the_results": {"notes": ["The crystal has next to no gap, but the slab has one of 0.31 eV, and its Fermi level is taken at the middle of that. So its levels are unreliable, and aren't given as values.", "Relaxing moves F atoms by up to 1.1 Å, so the values are of a face that has rearranged, and may no longer end as it was cut.", "The remaining notes are on the crystal's structure and ground state.", "The crystal lies 14 meV per atom above another structure of this formula, one from our own calculations in space group P6_3/mmc."]}, "run_times": {"this_property": ["The learned potential PET-OMat, first guess at the structure, which DFT may not use (2 atoms): 8 s on 4 vCPUs (AMD EPYC).", "The learned potential PET-OMat, screening and relaxations of candidate slabs, 3 runs (at most 112 atoms): from 38 s (1 face) to 2.8 min (7 faces) on 16 vCPUs (AMD EPYC), summing to 4.1 min.", "r²SCAN relaxation in a fixed cell, 4 runs (cell with vacuum): from 63 s (36 atoms, 45 k-points, 9 steps) to 3.6 min (48 atoms, 42 k-points, 8 steps) on 16 vCPUs (AMD EPYC), summing to 7.7 min.", "r²SCAN single point, 5 runs: from 27 s (4 atoms, 4,410 k-points) to 3.4 min (48 atoms, 90 k-points, cell with vacuum) on 16 vCPUs (AMD EPYC), summing to 7.5 min.", "r²SCAN single point, 2 runs (4 atoms): 9 s (3,718 k-points) and 35 s (3,952 k-points) on 4 vCPUs (AMD EPYC).", "r²SCAN single point with band energies, 4 runs (cell with vacuum): from 58 s (36 atoms, 104 k-points, bands at 26 k-points) to 4.2 min (48 atoms, 90 k-points, bands at 29 k-points) on 16 vCPUs (AMD EPYC), summing to 8.8 min.", "Together these used 7.5 vCPU-hours.", "These runs were for 4 cuts of its faces together."]}}